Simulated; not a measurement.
{"material": "Pnma PdSi(011) on Cmcm ZrSi₂(010)", "family": "joints between two conductors", "design": {"substrate": "ZrSi2", "film": "PdSi", "fit": 1}, "method": "One abrupt interface between two stoichiometric slabs in vacuum, at 0 K, with the film strained to the substrate. Indices are on the axes of each space group's standard setting. Each crystal was relaxed beforehand in r²SCAN+rVV10 in VASP. The learned potential PET-MAD ranked its faces and endings, and with D3 chose the arrangement, and but for magnetic metals and some other magnets set the film's thinning and inner displacements and each slab's far face, which DFT holds as they are. r²SCAN+rVV10 in our DFT code (PAW, 480 eV, dipole correction) relaxed up to 6 Å on each side of the interface, and the same atoms of each slab alone, for up to three pairs of endings. The values are those of the pair with the highest work of separation less the cost of its two cuts, which is the potential's less what the bare slabs gain in DFT.", "check_against_measurements": {"summary": "The works were compared with published values for 30 pairs. The 6 pairs of solid elements, whose values rest on estimated surface energies, were 0.27 J/m² off (root mean square), but the 24 of a metal on a carbide, nitride or boride, mostly measured as liquid drops and then raised by 28% (the median by which the solid metals' calculated surface energies exceed their liquids' measured surface tensions), were 1.3 J/m² too high on average, and their differences hardly beat predicting none (1.15 against 1.26 J/m²). The work functions of 41 faces, nearly all of elements, were 0.31 eV off, and 0.11 eV too low on average. Works between other compounds, and the distance, are unchecked. About a fifth of the library was added after this comparison: most of its magnets, ordered alloys and semimetals, every crystal of over 24 atoms, and those with Pr, Nd or a noble gas.", "properties": {"work of separation": {"bar": "missed, with an error in a change of 1.18 J/m², against a bar of 0.45 and 1.44 for predicting no change", "least_change_taken_as_resolved": "1.45 J/m²"}, "contact potential": {"bar": "missed, with an error in a change of 0.41 eV, against a bar of 0.30 and 0.82 for predicting no change", "least_change_taken_as_resolved": "0.45 eV"}}}, "warnings": ["Nothing tests how far the two crystals would react in time, or whether this interface could be grown. Other faces, endings or oxygen contents can give very different values."], "caution": "Some of these results are doubtful; see the notes after them.", "substrate": {"formula": "ZrSi2", "space_group": "Cmcm", "lattice_lengths_A": [3.682, 14.811, 3.664], "face": "(010)", "cells_in_the_ending": 1, "outer_planes_before_relaxing": "Zr, Si at 0.8 Å, Si at 2.3 Å", "on_the_relaxed_bare_face": "each element's outermost atom lies at a depth of 0.0 Å for Si and 0.8 Å for Zr", "bare_work_function_eV": 4.15}, "film": {"formula": "PdSi", "space_group": "Pnma", "lattice_lengths_A": [5.599, 3.411, 6.148], "face": "(011)", "cells_in_the_ending": 1, "outer_planes_before_relaxing": "Si₂, Pd₂ at 0.8 Å, Pd₂ at 1.1 Å, Si₂ at 1.9 Å", "on_the_relaxed_bare_face": "each element's outermost atom lies at a depth of 0.0 Å for Si and 0.8 Å for Pd", "note": "The lattice lengths are the unstrained crystal's, and the bare levels the strained film's.", "bare_work_function_eV": 4.83}, "fit": "2 cells of PdSi(011) on 6 of ZrSi₂(010), with [01-1] along [001], in 80.9 Å² and 136 atoms; the film is strained by +4.2% and −1.4% in the plane and −1.2% along its normal", "values": {"work_of_separation_J_per_m2": 2.82, "shortest_distance_across_A": 2.44, "contact_potential_eV": 0.69}, "standard_errors": {}, "definitions": {"work_of_separation_J_per_m2": "The energy to part the interface into two relaxed slabs, with the film still strained.", "shortest_distance_across_A": "The shortest distance between an atom of the substrate and one of the film.", "contact_potential_eV": "The film's work function less the substrate's, on the bare faces that join."}, "search": ["the learned potential PET-MAD, with D3's dispersion, relaxed 30 placings of 3 pairs of endings, and has a work of separation of 3.00 J/m² for this one", "ZrSi₂ ends, before relaxing and in one cell of its face, in Zr, Si at 0.8 Å, Si at 2.3 Å", "PdSi ends, before relaxing and in one cell of its face, in Si₂, Pd₂ at 0.8 Å, Pd₂ at 1.1 Å, Si₂ at 1.9 Å"], "other_endings": ["in the same DFT with ZrSi₂ ending in Si, Zr at 0.8 Å, Si₂ at 2.9 Å, which ranks 0.50 J/m² behind: contact potential +0.60 eV and work of separation 2.35 J/m², with a bare work function of 4.24 eV for ZrSi₂ and Si–Si nearest across (its joined cell's furthest atom, of Si, moved 0.72 Å)", "in the same DFT with ZrSi₂ ending in Si₂, Zr at 2.1 Å, Si at 2.9 Å, which ranks 0.62 J/m² behind: contact potential −0.61 eV and work of separation 2.36 J/m², with a bare work function of 5.44 eV for ZrSi₂ and Si–Si nearest across (its joined cell's furthest atom, of Si, moved 0.44 Å)"], "bonding": "shortest distance across 2.44 Å (Si–Si, the film's atom first); contacts within 1.17 times their covalent radii and 0.7 Å of both atoms' shortest: Si–Si 2.5 per nm² at 2.44–2.45 Å, Si–Zr 9.9 per nm² at 2.69–2.89 Å, Pd–Zr 12.4 per nm² at 2.85–3.40 Å", "structure": {"cell_A": [[7.327, 0.0, 0.0], [0.0, 11.046, 0.0], [0.0, 0.0, 38.4]], "symbols": "Si Si Zr Si Si Zr Si Si Zr Si Si Zr Si Si Zr Si Si Zr Si Si Zr Si Si Zr Si Si Zr Si Si Zr Si Si Zr Si Si Zr Si Si Zr Si Si Zr Si Si Zr Si Si Zr Si Si Zr Si Si Zr Si Si Zr Si Si Zr Si Si Zr Si Si Zr Si Si Zr Si Si Zr Si Si Pd Pd Pd Pd Si Si Si Si Pd Pd Pd Pd Si Si Si Si Pd Pd Pd Pd Si Si Si Si Pd Pd Pd Pd Si Si Si Si Pd Pd Pd Pd Si Si Si Si Pd Pd Pd Pd Si Si Si Si Pd Pd Pd Pd Si Si Si Si Pd Pd Pd Pd Si Si", "substrate_atoms": 72, "positions_from_the_learned_potential_A": [[0.91, 1.84, 6.87], [2.75, 0.0, 6.87], [2.75, 1.84, 9.05], [0.91, 11.04, 9.79], [2.75, 3.68, 11.35], [0.92, 1.84, 12.14], [0.92, 3.68, 14.28], [2.75, 1.84, 14.28], [2.75, 11.04, 16.41], [0.91, 1.81, 17.22], [2.76, 1.82, 18.77], [0.91, 3.67, 19.34], [0.91, 5.52, 6.87], [2.75, 3.68, 6.87], [2.75, 5.52, 9.05], [0.91, 3.68, 9.79], [2.75, 7.36, 11.35], [0.92, 5.52, 12.14], [0.92, 7.36, 14.28], [2.75, 5.52, 14.28], [2.75, 3.68, 16.42], [0.92, 5.56, 17.23], [2.74, 5.55, 18.82], [0.91, 7.37, 19.55], [0.91, 9.2, 6.87], [2.75, 7.36, 6.87], [2.75, 9.2, 9.05], [0.91, 7.36, 9.79], [2.75, 11.05, 11.35], [0.92, 9.21, 12.14], [0.92, 11.05, 14.28], [2.75, 9.21, 14.28], [2.75, 7.37, 16.4], [0.92, 9.19, 17.21], [2.76, 9.18, 18.69], [0.94, 0.0, 19.44], [4.57, 1.84, 6.87], [6.41, 0.0, 6.87], [6.41, 1.84, 9.05], [4.58, 11.04, 9.79], [6.41, 3.68, 11.35], [4.58, 1.84, 12.14], [4.58, 3.68, 14.28], [6.41, 1.84, 14.28], [6.41, 11.04, 16.4], [4.59, 1.8, 17.23], [6.4, 1.81, 18.81], [4.57, 3.69, 19.35], [4.57, 5.52, 6.87], [6.41, 3.68, 6.87], [6.41, 5.52, 9.05], [4.58, 3.68, 9.79], [6.41, 7.36, 11.35], [4.58, 5.52, 12.14], [4.58, 7.36, 14.28], [6.41, 5.52, 14.28], [6.41, 3.68, 16.43], [4.57, 5.55, 17.22], [6.42, 5.54, 18.77], [4.61, 7.36, 19.43], [4.57, 9.2, 6.87], [6.41, 7.36, 6.87], [6.41, 9.2, 9.05], [4.58, 7.36, 9.79], [6.41, 11.05, 11.35], [4.58, 9.21, 12.14], [4.58, 11.05, 14.28], [6.41, 9.21, 14.28], [6.41, 7.37, 16.41], [4.58, 9.22, 17.2], [6.42, 9.23, 18.7], [4.57, 11.04, 19.56], [1.66, 1.33, 31.52], [5.33, 0.46, 31.53], [3.87, 2.27, 30.83], [0.2, 5.05, 30.83], [6.81, 2.22, 30.55], [3.14, 10.63, 30.55], [1.65, 3.27, 30.0], [5.32, 4.05, 29.99], [3.16, 1.31, 28.76], [6.83, 0.49, 28.76], [5.37, 2.31, 28.03], [1.7, 5.01, 28.04], [1.02, 2.27, 27.75], [4.68, 10.58, 27.74], [3.21, 3.24, 27.01], [6.87, 4.08, 27.01], [4.83, 1.32, 25.87], [1.2, 0.51, 25.89], [7.03, 2.3, 25.14], [3.37, 5.02, 25.13], [2.69, 2.25, 24.78], [6.37, 10.61, 24.85], [4.88, 3.26, 24.12], [1.21, 4.06, 24.12], [6.35, 1.32, 22.93], [2.66, 0.46, 22.84], [1.21, 2.32, 22.23], [4.88, 5.01, 22.24], [4.18, 2.22, 22.04], [0.43, 10.57, 22.16], [6.38, 3.24, 21.31], [2.71, 4.09, 21.32], [1.66, 6.85, 31.52], [5.33, 5.98, 31.53], [3.87, 7.8, 30.83], [0.2, 10.57, 30.83], [6.81, 7.74, 30.55], [3.14, 5.1, 30.55], [1.65, 8.79, 30.0], [5.32, 9.58, 29.99], [3.16, 6.83, 28.76], [6.83, 6.02, 28.76], [5.37, 7.83, 28.03], [1.7, 10.53, 28.04], [1.02, 7.79, 27.75], [4.68, 5.05, 27.74], [3.21, 8.76, 27.01], [6.87, 9.6, 27.01], [4.86, 6.82, 25.88], [1.17, 6.0, 25.88], [7.06, 7.82, 25.11], [3.4, 10.55, 25.11], [2.71, 7.77, 24.84], [6.36, 5.07, 24.78], [4.92, 8.76, 24.21], [1.25, 9.62, 24.21], [6.32, 6.87, 22.85], [2.68, 6.01, 22.94], [1.17, 7.86, 22.42], [4.84, 10.51, 22.41], [4.09, 7.81, 22.15], [0.52, 5.11, 22.05], [6.31, 8.92, 21.07], [2.64, 9.46, 21.07]], "relaxed_positions_A": [[0.91, 1.84, 6.87], [2.75, 0.0, 6.87], [2.75, 1.84, 9.05], [0.91, 11.04, 9.79], [2.75, 3.68, 11.35], [0.92, 1.84, 12.14], [0.92, 3.68, 14.28], [2.75, 1.84, 14.28], [2.75, 11.04, 16.43], [0.9, 1.82, 17.24], [2.75, 1.83, 18.81], [0.91, 3.66, 19.39], [0.91, 5.52, 6.87], [2.75, 3.68, 6.87], [2.75, 5.52, 9.05], [0.91, 3.68, 9.79], [2.75, 7.36, 11.35], [0.92, 5.52, 12.14], [0.92, 7.36, 14.28], [2.75, 5.52, 14.28], [2.75, 3.69, 16.43], [0.93, 5.55, 17.26], [2.73, 5.57, 18.87], [0.89, 7.39, 19.58], [0.91, 9.2, 6.87], [2.75, 7.36, 6.87], [2.75, 9.2, 9.05], [0.91, 7.36, 9.79], [2.75, 11.05, 11.35], [0.92, 9.21, 12.14], [0.92, 11.05, 14.28], [2.75, 9.21, 14.28], [2.75, 7.36, 16.42], [0.92, 9.2, 17.19], [2.75, 9.17, 18.72], [0.94, -0.0, 19.45], [4.57, 1.84, 6.87], [6.41, 0.0, 6.87], [6.41, 1.84, 9.05], [4.58, 11.04, 9.79], [6.41, 3.68, 11.35], [4.58, 1.84, 12.14], [4.58, 3.68, 14.28], [6.41, 1.84, 14.28], [6.41, 11.04, 16.42], [4.59, 1.81, 17.26], [6.4, 1.79, 18.87], [4.57, 3.7, 19.39], [4.57, 5.52, 6.87], [6.41, 3.68, 6.87], [6.41, 5.52, 9.05], [4.58, 3.68, 9.79], [6.41, 7.36, 11.35], [4.58, 5.52, 12.14], [4.58, 7.36, 14.28], [6.41, 5.52, 14.28], [6.41, 3.68, 16.43], [4.56, 5.54, 17.24], [6.42, 5.54, 18.8], [4.6, 7.36, 19.44], [4.57, 9.2, 6.87], [6.41, 7.36, 6.87], [6.41, 9.2, 9.05], [4.58, 7.36, 9.79], [6.41, 11.05, 11.35], [4.58, 9.21, 12.14], [4.58, 11.05, 14.28], [6.41, 9.21, 14.28], [6.42, 7.37, 16.43], [4.58, 9.21, 17.19], [6.41, 9.24, 18.73], [4.55, 11.02, 19.59], [1.68, 1.34, 31.6], [5.35, 0.47, 31.6], [3.89, 2.28, 30.9], [0.22, 5.05, 30.9], [6.83, 2.22, 30.62], [3.16, 10.63, 30.62], [1.67, 3.28, 30.07], [5.34, 4.06, 30.06], [3.18, 1.31, 28.83], [6.85, 0.5, 28.83], [5.39, 2.32, 28.1], [1.72, 5.01, 28.11], [1.04, 2.27, 27.82], [4.7, 10.58, 27.82], [3.23, 3.24, 27.08], [6.89, 4.09, 27.08], [4.84, 1.29, 25.95], [1.2, 0.54, 25.95], [6.99, 2.32, 25.19], [3.33, 5.01, 25.19], [2.72, 2.26, 24.83], [6.39, 10.61, 24.91], [4.87, 3.29, 24.15], [1.21, 4.04, 24.15], [6.34, 1.3, 22.96], [2.65, 0.46, 22.82], [1.19, 2.32, 22.24], [4.86, 5.01, 22.25], [4.18, 2.24, 22.06], [0.41, 10.55, 22.2], [6.37, 3.2, 21.32], [2.71, 4.13, 21.33], [1.68, 6.86, 31.6], [5.35, 5.99, 31.6], [3.89, 7.8, 30.9], [0.22, 10.57, 30.9], [6.83, 7.75, 30.62], [3.16, 5.11, 30.62], [1.67, 8.8, 30.07], [5.34, 9.58, 30.06], [3.18, 6.83, 28.83], [6.85, 6.02, 28.83], [5.39, 7.84, 28.1], [1.72, 10.53, 28.11], [1.04, 7.79, 27.82], [4.7, 5.06, 27.82], [3.23, 8.77, 27.08], [6.89, 9.61, 27.08], [4.87, 6.79, 25.95], [1.18, 6.04, 25.95], [7.03, 7.81, 25.15], [3.36, 10.57, 25.15], [2.73, 7.77, 24.91], [6.38, 5.07, 24.83], [4.91, 8.78, 24.25], [1.25, 9.59, 24.25], [6.31, 6.88, 22.82], [2.67, 6.03, 22.96], [1.18, 7.86, 22.42], [4.84, 10.52, 22.42], [4.07, 7.83, 22.2], [0.51, 5.09, 22.06], [6.3, 8.87, 21.14], [2.64, 9.51, 21.13]], "largest_force_eV_per_A": 0.013}, "notes_on_the_results": {"warnings": ["Alone, the slab of ZrSi₂ has rearranged, moving an atom of Si by 1.5 Å. Its bare levels are that slab's, and the work is measured against it."]}, "run_times": ["structure search with the learned potential PET-MAD and D3 (136 atoms): 211 s on 16 vCPUs (AMD EPYC).", "r²SCAN+rVV10 relaxation of a slab in our DFT code, 7 runs (64 to 136 atoms): 36 to 216 s each on 16 vCPUs (AMD EPYC, Intel Xeon).", "r²SCAN+rVV10 single point of a slab in our DFT code, 7 runs (64 to 136 atoms): 44 to 273 s each on 16 vCPUs (AMD EPYC)."]}